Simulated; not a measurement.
{"formula": "In2PuO6", "space_group": "P4_2/mnm", "property": "effective masses", "method": {"name": "r²SCAN without spin–orbit coupling or phonons, as the bare bands' conductivity masses, averaged over each edge's carriers at 300 K", "program": "The DFT code and BoltzTraP2 26.3.1"}, "notes": ["A carrier's mass is the harmonic mean over directions.", "The distance to the next band is the least at one k-point, among the states within 0.1 eV of the edge.", "A density-of-states mass is that of one band with both spins which would hold as many carriers.", "The moments are held in their order, which a real crystal may have lost at 300 K. Another order, even of nearly the same energy, can halve or double a heavy mass.", "In reality an actinide's 5f bands are much changed by spin–orbit coupling and by correlation, which are left out, so the figures for any edge that is made of them are only a rough guide.", "Coordinates of k are in the reciprocal axes of the conventional cell.", "The remaining notes are on the crystal's structure and ground state.", "A partly filled 5f shell has several states in r²SCAN, and a calculation can end in one that is up to 0.1 eV per atom above the lowest, with another gap and another ranking of the magnetic orders.", "r²SCAN puts the filled 5f levels of plutonium too high and the empty ones too low, so the real gap may be much wider than r²SCAN's, as it was by 1.5 to 2 eV in our tests of three dioxides.", "With spin–orbit coupling a gap in r²SCAN is usually too narrow, so it needn't be nearer the real one than the gap without.", "r²SCAN can choose the wrong magnetic order, or give one to a crystal that really has none."], "caution": "Some of these results are doubtful; see the notes after them.", "values": {"electron_mass_mₑ": 5.0, "electron_masses_by_direction_mₑ": {"in the ab plane": 8.7, "along c": 2.7}, "electron_density_of_states_mass_mₑ": 3.4, "effective_density_of_conduction_states_at_300_K_per_cm3": 1.6e+20, "conduction_bottom_at": "Γ", "distance_to_the_next_conduction_band_of_its_spin_eV": 0.05, "distance_to_the_conduction_bottom_of_the_other_spin_eV": 0.76, "hole_mass_mₑ": 6.5, "hole_masses_by_direction_mₑ": {"in the ab plane": 6.4, "along c": 6.7}, "hole_density_of_states_mass_mₑ": 7.5, "effective_density_of_valence_states_at_300_K_per_cm3": 5.2e+20, "valence_top_at": "near k = (0.39, 0.39, 0)", "distance_to_the_next_valence_band_of_its_spin_eV": 0.0, "distance_to_the_valence_top_of_the_other_spin_eV": 0.77}, "structure": {"cell": {"a": 4.954, "c": 9.839}, "sites": [["In", "4e", 0, 0, 0.3349], ["Pu", "2a", 0, 0, 0], ["O", "4f", 0.2988, 0.2988, 0], ["O", "8j", 0.3087, 0.3087, 0.3405]], "relaxed_in": "r²SCAN", "starting_structure": "a calculated one from the Alexandria database"}, "ground_state": {"method": "r²SCAN", "program": "dft", "energy_above_hull_meV_per_atom": 77, "magnetic_order": "ferromagnetic"}, "notes_on_the_results": {"notes": ["HSE06 puts the valence top at Γ, so the holes' masses may differ from these.", "The gap of these bands, 0.78 eV, is well under HSE06's, 2.48, so their edges may be other states than the real ones, or have other shapes.", "The remaining notes are on the crystal's structure and ground state.", "The ground state's moments on plutonium are the spins alone, without the orbital moments that spin–orbit coupling brings. The real moments on plutonium, and their order, may be quite different, or they may vanish."], "on_the_method": {"known_error": "We have no test on magnets or on bands as narrow as its electrons' and holes', whose masses depend strongly on the functional, and whose real carriers often hop as small polarons."}}, "run_times": {"this_property": ["r²SCAN single point with band energies, 7 runs (18 atoms, 200 k-points, spin-polarised): from 30 s (bands at 1 k-point) to 2.1 min (bands at 320 k-points) on 16 vCPUs (Intel Xeon), summing to 7.7 min.", "BoltzTraP2, band interpolation and Boltzmann transport (18 atoms, 8 bands, 313 irreducible k-points): 12 s on 4 vCPUs (AMD EPYC).", "Together these used 2.1 vCPU-hours."]}}